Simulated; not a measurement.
{"formula": "SrCaAsCl", "space_group": "R3m", "property": "band gap", "method": {"name": "HSE06, without phonons or spin–orbit coupling, but for the values that name the coupling", "program": "dft", "known_error": "In our tests on 150 semiconductors to which it gave 1 to 4 eV, HSE06 missed the measured gap by 0.3 eV on average, and was up to about 1 eV too narrow in ionic ones."}, "notes": ["In our tests on 16 gaps under 4 eV, HSE06 with the coupling was 0.2 eV narrower than measured on average, and it can be 1 eV narrower in an ionic crystal.", "Coordinates of k are in the reciprocal axes of the conventional cell."], "values": {"band_gap_eV": 2.05, "gap_type": "indirect", "valence_top_at": "Γ", "conduction_bottom_at": "zone-boundary point k = (0, 0.5, 1)", "least_direct_gap_eV": 2.11, "least_direct_gap_at": "Γ", "band_gap_with_spin_orbit_eV": 1.98}, "structure": {"cell": {"a": 4.375, "c": 20.563}, "sites": [["Sr", "3a", 0, 0, 0], ["Ca", "3a", 0, 0, 0.4821], ["As", "3a", 0, 0, 0.7476], ["Cl", "3a", 0, 0, 0.2411]], "relaxed_in": "r²SCAN+rVV10", "starting_structure": "a calculated one from the Open Quantum Materials Database"}, "ground_state": {"method": "r²SCAN+rVV10", "program": "dft", "energy_above_hull_meV_per_atom": 35, "band_gap_eV": 1.61, "magnetic_order": "none"}, "notes_on_the_results": {"notes": ["The gap with spin–orbit coupling is HSE06's, less the 0.07 eV that the coupling takes from the gap in r²SCAN on this structure."]}, "run_times": {"this_property": ["HSE06 single point with band energies (4 atoms, 108 k-points, bands at 2 k-points): 22 s on 16 vCPUs (Intel Xeon).", "r²SCAN single point, 2 runs (4 atoms): 9 s (108 k-points) and 13 s (392 k-points) on 4 vCPUs (AMD EPYC).", "r²SCAN single point with band energies, 2 runs (4 atoms, 108 k-points): 5 s (bands at 8 k-points) and 15 s (bands at 68 k-points) on 4 vCPUs.", "r²SCAN+SOC single point with band energies (4 atoms, 108 k-points, with a search for the band edges over many further k-points): 11 s on 16 vCPUs (Intel Xeon).", "Together these used 12 vCPU-minutes.", "Of these, the runs added for a study of the band edges with spin–orbit coupling (methods run: r²SCAN, r²SCAN+SOC) used 5.7 vCPU-minutes.", "A calculation may also rest on runs that weren't added for it."]}}